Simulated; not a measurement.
{"formula": "Y3Mg2Cu7", "space_group": "R-3m", "property": "plasma frequency and Fermi velocity", "method": {"name": "r²SCAN", "program": "The DFT code and BoltzTraP2 26.3.1", "known_error": "In our tests on 28 metals, its plasma frequencies missed the measured ones by 13% in the median and were mostly too high, most of all in the magnets Fe and FeSn, at 1.7 and 2.6 times the measured."}, "notes": ["BoltzTraP2 interpolated the bands from 826 irreducible k-points. The sums over the Fermi surface are at 300 K, without spin–orbit coupling. The plasma frequency is Drude's, unscreened. All electrons are taken to have one mean free path λ, which isn't calculated. Correlations that make electrons heavier are left out."], "structure": {"cell": {"a": 5.32, "c": 25.065}, "sites": [["Y", "3a", 0, 0, 0], ["Y", "6c", 0, 0, 0.1394], ["Mg", "6c", 0, 0, 0.3331], ["Cu", "3b", 0, 0, 0.5], ["Cu", "18h", 0.1659, 0.8341, 0.2472]], "relaxed_in": "r²SCAN", "starting_structure": "a calculated one from the Alexandria database"}, "values": {"plasma_frequency_eV": 4.27, "rms_fermi_velocity_1e5_m_per_s": 4.34, "resistivity_times_mean_free_path_1e-16_ohm_m2": 12.5, "lowest_plasma_frequency_eV": 4.23, "highest_plasma_frequency_eV": 4.35, "resistivity_times_mean_free_path_along_best_axis_1e-16_ohm_m2": 12.2, "resistivity_times_mean_free_path_along_worst_axis_1e-16_ohm_m2": 13.0}, "ground_state": {"method": "r²SCAN", "program": "dft", "energy_above_hull_meV_per_atom": 95, "magnetic_order": "none"}, "notes_on_the_results": {"notes": ["The plasma frequency is 4.23 eV in the ab plane and 4.35 along c, with a root mean square of 4.27. On their own k-mesh, these sums have 0.63 states per eV and atom at the Fermi level.", "The resistivity times λ is 12.2 × 10⁻¹⁶ Ω m² in the ab plane and 13.0 along c, with a harmonic mean of 12.5."]}, "run_times": {"this_property": ["r²SCAN single point with band energies (12 atoms, 256 k-points, bands at 48 k-points): 34 s on 4 vCPUs (Intel Xeon).", "r²SCAN single point with band energies, 6 runs (12 atoms, 256 k-points): from 13 s (bands at 290 k-points) to 29 s (bands at 826 k-points) on 16 vCPUs, summing to 2.0 min.", "BoltzTraP2, band interpolation and Boltzmann transport, 4 runs (12 atoms, 7 bands): from 5 s (48 irreducible k-points) to 9 s (826 irreducible k-points) on 4 vCPUs (AMD EPYC), summing to 24 s.", "Together these used 36 vCPU-minutes."]}}